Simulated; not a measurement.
{"formula": "Zn2SnSe4", "space_group": "P-42m", "property": "effective masses", "method": {"name": "r²SCAN+rVV10 without spin–orbit coupling or phonons, as the bare bands' conductivity masses, averaged over each edge's carriers at 300 K", "program": "The DFT code and BoltzTraP2 26.3.1", "known_error": "In our tests against HSE06 with spin–orbit coupling, r²SCAN's mean masses were 8% off for the electrons of 12 semiconductors and 13% off for the holes of nine, which were mostly too light."}, "notes": ["A carrier's mass is the harmonic mean over directions.", "The distance to the next band is the least at one k-point, among the states within 0.1 eV of the edge.", "Spin–orbit coupling on its heavy atoms can change the masses markedly."], "caution": "The crystal's structure or ground state is in some doubt; see the notes after the results.", "values": {"electron_mass_mₑ": 0.18, "electron_masses_by_direction_mₑ": {"in the ab plane": 0.18, "along c": 0.17}, "electron_density_of_states_mass_mₑ": 0.18, "effective_density_of_conduction_states_at_300_K_per_cm3": 1.8e+18, "conduction_bottom_at": "Γ", "distance_to_the_next_conduction_band_eV": 1.84, "hole_mass_mₑ": 0.65, "hole_masses_by_direction_mₑ": {"in the ab plane": 0.84, "along c": 0.45}, "hole_density_of_states_mass_mₑ": 0.72, "effective_density_of_valence_states_at_300_K_per_cm3": 1.5e+19, "valence_top_at": "Γ", "distance_to_the_next_valence_band_eV": 0.1}, "structure": {"cell": {"a": 5.621, "c": 5.546}, "sites": [["Zn", "2e", 0.5, 0, 0], ["Sn", "1b", 0.5, 0.5, 0.5], ["Se", "4n", 0.2271, 0.2271, 0.2582]], "relaxed_in": "r²SCAN+rVV10", "starting_structure": "a calculated one from the Alexandria database"}, "ground_state": {"method": "r²SCAN+rVV10", "program": "dft", "energy_above_hull_meV_per_atom": 30, "magnetic_order": "none"}, "notes_on_the_results": {"notes": ["The remaining notes are on the crystal's structure and ground state.", "Another structure of this formula, one built by analogy in space group I-42m, lies 5 meV per atom below the crystal.", "At its size, the gap in r²SCAN+rVV10 is typically 20 to 40% too narrow, by our tests, and can be under half the real one."]}, "run_times": {"this_property": ["r²SCAN+rVV10 single point with band energies (7 atoms, 128 k-points, bands at 42 k-points): 16 s on 4 vCPUs (AMD EPYC).", "r²SCAN+rVV10 single point with band energies, 5 runs (7 atoms, 128 k-points): from 11 s (bands at 251 k-points) to 15 s (bands at 172 k-points) on 16 vCPUs (AMD EPYC), summing to 65 s.", "BoltzTraP2, band interpolation and Boltzmann transport (7 atoms, 4 bands, 569 irreducible k-points): 20 s on 4 vCPUs (AMD EPYC).", "Together these used 20 vCPU-minutes."]}}